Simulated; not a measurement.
{"material": "Al0.67Sc0.33N with Ca on 8.33% of the cation sites and Ti on 8.33% of the cation sites, stress-free", "series": ["Wurtzites with 4 Ca on cation sites and 4 Ti on cation sites, in a cell of 48 formula units, stress-free: the host changes", "Al0.67Sc0.33N with 4 X on cation sites and 4 Ti on cation sites, in a cell of 48 formula units, stress-free: the element X changes", "Al0.67Sc0.33N with n Ca on cation sites and n Ti on cation sites, in a cell of 48 formula units, stress-free: the number n changes", "Al0.67Sc0.33N with 4 Ca on cation sites and 4 X on cation sites, in a cell of 48 formula units, stress-free: the element X changes"], "method": "Plane-wave PAW DFT in our DFT code, with static nuclei, in a neutral periodic cell of 48 formula units, Al24Sc16Ti4Ca4N48. Structures were searched with the learned potential PET-MAD, which also proposed the steps, and relaxed on r²SCAN+rVV10's forces at the k-point (¼, ¼, ¼). Values in r²SCAN, PBEsol and LDA are each relaxed again in that functional, on its own lattice, and HSE06's are single points on the r²SCAN+rVV10 structures. Energies, gaps and charges are taken on four k-points that include Γ, after a search for lower electronic states, which also tries spin in the main method, and in the others if the gap is narrow. A gap is between the last filled and the first empty level there, a defect's included. The smooth cutoff is centred at 570 eV, or 510 eV in HSE06. The cell's size and c/a are free, and it keeps its hexagonal or cubic shape. The cations are in one fixed quasi-random arrangement. Coordinations are Hoppe's effective ones, with their weighted bond lengths. The layered structure is the wurtzite's own cell, relaxed with each column's mean buckling held at zero, so it needn't be a minimum. Rock salt and zinc blende have a quasi-random arrangement of their own. Two cells' levels are lined up by the mean electrostatic potential at their N atoms. There is no vibrational, surface or interface energy.", "known_errors": ["The checks against measurements give mean differences, for r²SCAN+rVV10 unless another method is named. Our marks were set beforehand. A value's is in brackets, and changes between compositions or stresses have to be within 50% of their size, with 80% going the right way.", "The lattice constant a, against AlScN and GaScN films: 0.8% off on 13 values (mark 1%); the changes are 31% off; 9 of 9 go the right way. This met our marks.", "The ratio c/a, against AlScN, AlBN, GaScN and ZnMgO films: 0.9% off on 20 values (mark 1.5%); the changes are 33% off; 12 of 12 go the right way. This met our marks.", "The HSE06 gap, against AlScN, AlBN, AlYN and ZnMgO films: 12% off on 13 values (mark 10%); the changes are 39% off; 7 of 8 go the right way. This missed our marks.", "The dopant's share past which rock salt is lower than wurtzite, against where it first appears in films: 33% off on 4 values (mark 25%). This missed our marks. It's 49% against 35 to 40% in AlScN, 37% against 58% in ZnMgO, and 19% against 30% in AlCrN.", "Other dopants weren't checked, nor the effects of vacancies or strain.", "VASP's r²SCAN+rVV10 differs by 1% on 7 energies (of 339 meV per formula unit on average).", "In undoped crystals, on 33 energies (of 350 meV per formula unit on average), the differences from the RPA are 3% for r²SCAN+rVV10, 5% for r²SCAN, 9% for PBEsol, 6% for LDA and 4% for HSE06.", "A doped cell's stress-free phases are searched twice, the second time harder. So a lower form may remain.", "Another quasi-random arrangement of the dopants changed 36 energies between phases by 5% on average, and 27 meV per formula unit at most."], "energy_over_the_wurtzite_phase_meV_per_formula_unit": {"layered hexagonal (held flat)": {"r²SCAN+rVV10": 54.1, "r²SCAN": 64.4, "PBEsol": 24.0, "LDA": 14.0, "HSE06": 55.4, "methods_agree_on_the_sign": "yes"}, "rock salt": {"r²SCAN+rVV10": 49.2, "r²SCAN": 94.3, "PBEsol": -11.1, "LDA": -38.6, "HSE06": 71.8, "methods_agree_on_the_sign": "no"}, "zinc blende": {"r²SCAN+rVV10": 125.2, "r²SCAN": 122.4, "PBEsol": 120.5, "LDA": 128.5, "HSE06": 125.5, "methods_agree_on_the_sign": "yes"}}, "lowest_of_these": {"r²SCAN+rVV10": "wurtzite", "r²SCAN": "wurtzite", "PBEsol": "rock salt", "LDA": "rock salt", "HSE06": "wurtzite"}, "changes": {"from": "AlN with Sc on 33.3% of the cation sites, stress-free", "the layered hexagonal (held flat) phase's energy over the wurtzite phase's, in meV per formula unit": {"r²SCAN+rVV10": -21.5, "r²SCAN": -21.9, "PBEsol": -16.7, "LDA": -17.0, "HSE06": -18.7, "methods_agree_on_the_sign": "yes"}, "the rock salt phase's energy over the wurtzite phase's, in meV per formula unit": {"r²SCAN+rVV10": -52.7, "r²SCAN": -53.1, "PBEsol": -37.5, "LDA": -41.9, "HSE06": -37.2, "methods_agree_on_the_sign": "yes"}, "the zinc blende phase's energy over the wurtzite phase's, in meV per formula unit": {"r²SCAN+rVV10": 21.6, "r²SCAN": 20.3, "PBEsol": 21.6, "LDA": 25.3, "HSE06": 18.6, "methods_agree_on_the_sign": "yes"}, "the wurtzite phase's gap, in eV": {"r²SCAN+rVV10": -1.78, "r²SCAN": -1.82, "PBEsol": -1.51, "LDA": -1.44, "HSE06": -1.8, "methods_agree_on_the_sign": "yes"}, "the wurtzite phase's last filled and first empty levels, in eV": {"HSE06": [0.85, -0.96]}}, "phases": {"wurtzite": {"search": "PET-MAD relaxed 51 starts, of which 51 kept this phase, and r²SCAN+rVV10 refined 2.", "r²SCAN+rVV10": {"a_A": 3.356, "c_A": 4.972, "c_over_a": 1.482, "mean_u": 0.4049, "least_and_most_buckling_of_a_column_A": [0.22, 0.64], "volume_per_cation_site_A3": 24.24, "by_element": {"Al": {"coordination": 3.9, "bond_A": 1.91, "bader_charge_e": 2.49}, "Sc": {"coordination": 4.0, "bond_A": 2.089, "bader_charge_e": 1.88}, "Ti": {"coordination": 3.9, "bond_A": 1.941, "bader_charge_e": 2.02}, "Ca": {"coordination": 4.1, "bond_A": 2.277, "bader_charge_e": 1.43}, "N": {"coordination": 3.6, "bond_A": 1.966, "bader_charge_e": -2.16}}}, "r²SCAN": {"a_A": 3.356, "c_A": 5.0}, "PBEsol": {"a_A": 3.367, "c_A": 4.913}, "LDA": {"a_A": 3.357, "c_A": 4.794}, "gap_eV": {"r²SCAN+rVV10": 1.92, "r²SCAN": 1.93, "PBEsol": 1.68, "LDA": 1.7, "HSE06": 2.78}}, "layered hexagonal (held flat)": {"r²SCAN+rVV10": {"a_A": 3.501, "c_A": 4.358, "c_over_a": 1.245, "mean_u": 0.5, "least_and_most_buckling_of_a_column_A": [0.0, 0.0], "volume_per_cation_site_A3": 23.13, "by_element": {"Al": {"coordination": 4.4, "bond_A": 1.983, "bader_charge_e": 2.5}, "Sc": {"coordination": 4.8, "bond_A": 2.125, "bader_charge_e": 1.88}, "Ti": {"coordination": 4.7, "bond_A": 2.012, "bader_charge_e": 2.05}, "Ca": {"coordination": 4.9, "bond_A": 2.269, "bader_charge_e": 1.4}, "N": {"coordination": 4.4, "bond_A": 2.04, "bader_charge_e": -2.16}}}, "r²SCAN": {"a_A": 3.507, "c_A": 4.364}, "PBEsol": {"a_A": 3.503, "c_A": 4.341}, "LDA": {"a_A": 3.475, "c_A": 4.3}, "gap_eV": {"r²SCAN+rVV10": 1.03, "r²SCAN": 1.05, "PBEsol": 0.72, "LDA": 0.66, "HSE06": 1.83}, "last_filled_and_first_empty_levels'_shifts_from_the_wurtzite_phase_eV": {"HSE06": [0.58, -0.37]}}, "rock salt": {"search": "PET-MAD relaxed 51 starts, of which 51 kept this phase, and r²SCAN+rVV10 refined 2.", "r²SCAN+rVV10": {"a_A": 4.307, "volume_per_cation_site_A3": 19.98, "by_element": {"Al": {"coordination": 5.5, "bond_A": 2.07, "bader_charge_e": 2.51}, "Sc": {"coordination": 5.8, "bond_A": 2.186, "bader_charge_e": 1.89}, "Ca": {"coordination": 5.8, "bond_A": 2.296, "bader_charge_e": 1.38}, "Ti": {"coordination": 5.7, "bond_A": 2.08, "bader_charge_e": 2.07}, "N": {"coordination": 5.4, "bond_A": 2.115, "bader_charge_e": -2.17}}}, "r²SCAN": {"a_A": 4.317}, "PBEsol": {"a_A": 4.298}, "LDA": {"a_A": 4.261}, "gap_eV": {"r²SCAN+rVV10": 0.36, "r²SCAN": 0.42, "PBEsol": 0.07, "LDA": 0.02, "HSE06": 1.1}, "last_filled_and_first_empty_levels'_shifts_from_the_wurtzite_phase_eV": {"HSE06": [0.89, -0.79]}}, "zinc blende": {"search": "PET-MAD relaxed 51 starts, of which 51 kept this phase, and r²SCAN+rVV10 refined 2.", "r²SCAN+rVV10": {"a_A": 4.618, "volume_per_cation_site_A3": 24.63, "by_element": {"Al": {"coordination": 4.0, "bond_A": 1.919, "bader_charge_e": 2.48}, "Sc": {"coordination": 3.9, "bond_A": 2.077, "bader_charge_e": 1.86}, "Ca": {"coordination": 4.0, "bond_A": 2.286, "bader_charge_e": 1.42}, "Ti": {"coordination": 3.9, "bond_A": 1.927, "bader_charge_e": 2.01}, "N": {"coordination": 3.6, "bond_A": 1.97, "bader_charge_e": -2.14}}}, "r²SCAN": {"a_A": 4.626}, "PBEsol": {"a_A": 4.616}, "LDA": {"a_A": 4.577}, "gap_eV": {"r²SCAN+rVV10": 2.19, "r²SCAN": 2.21, "PBEsol": 1.84, "LDA": 1.83, "HSE06": 2.93}, "last_filled_and_first_empty_levels'_shifts_from_the_wurtzite_phase_eV": {"HSE06": [-0.14, 0.02]}}}, "r²SCAN+rVV10_structure_of_the_wurtzite_phase": {"cell_A": [[10.067, 0.0, 0.0], [0.0, 11.624, 0.0], [0.0, 0.0, 9.944]], "fractional_positions": {"Al": "0.0031 0.0091 0.0047; 0.1662 0.2385 0.0037; 0.9965 0.1586 0.2492; 0.9982 0.0082 0.5022; 0.9941 0.1604 0.7558; 0.1600 0.9284 0.2564; 0.9997 0.4956 0.5166; 0.9996 0.6737 0.7592; 0.1609 0.9241 0.7534; 0.3368 0.1690 0.2600; 0.5054 0.4095 0.2667; 0.5137 0.2539 0.5004; 0.3400 0.4950 0.0115; 0.4952 0.7533 0.0010; 0.5033 0.9180 0.2542; 0.5011 0.7470 0.5058; 0.4995 0.9161 0.7566; 0.8403 0.2381 0.0009; 0.6673 0.1679 0.2508; 0.8321 0.2475 0.5061; 0.6731 0.1608 0.7593; 0.8342 0.9299 0.2525; 0.6691 0.4999 0.5054; 0.8390 0.9273 0.7597", "Sc": "0.1619 0.4034 0.2375; 0.9987 0.4896 0.9818; 0.1679 0.7595 0.9902; 0.1647 0.7563 0.5040; 0.3268 0.0007 0.0085; 0.4960 0.2512 0.9997; 0.3348 0.9955 0.4819; 0.3352 0.1599 0.7348; 0.4999 0.4111 0.7346; 0.3379 0.6766 0.2430; 0.3267 0.4975 0.4824; 0.3347 0.6668 0.7485; 0.6653 0.0009 0.9904; 0.8286 0.4001 0.2657; 0.8311 0.7645 0.9922; 0.6596 0.6685 0.2549", "Ti": "0.1578 0.2474 0.4965; 0.1673 0.4091 0.7555; 0.8365 0.4053 0.7362; 0.6707 0.6777 0.7480", "Ca": "0.9993 0.6647 0.2406; 0.6645 0.0090 0.4972; 0.6685 0.4970 0.9905; 0.8375 0.7577 0.4933", "N": "0.0021 0.0048 0.1934; 0.1668 0.2280 0.1984; 0.9944 0.1714 0.4442; 0.1449 0.4039 0.4540; 0.0003 0.0054 0.6953; 0.1473 0.2489 0.6922; 0.0044 0.1678 0.9455; 0.1825 0.4032 0.9525; 0.9901 0.4755 0.1837; 0.1798 0.7770 0.1984; 0.0191 0.6444 0.4724; 0.1510 0.9309 0.4457; 0.0059 0.5005 0.7193; 0.1578 0.7595 0.7236; 0.9982 0.6642 0.9523; 0.1529 0.9326 0.9410; 0.3358 0.0080 0.2262; 0.4966 0.2500 0.2125; 0.3375 0.1851 0.4592; 0.5103 0.4137 0.4680; 0.3329 0.9853 0.6993; 0.5192 0.2360 0.6930; 0.3219 0.1684 0.9425; 0.4773 0.4142 0.9364; 0.3447 0.4896 0.2123; 0.5011 0.7659 0.1875; 0.3413 0.6707 0.4646; 0.4925 0.8942 0.4392; 0.3147 0.4908 0.6944; 0.5093 0.7591 0.6978; 0.3428 0.6551 0.9635; 0.4875 0.9065 0.9446; 0.6601 0.0075 0.2092; 0.8359 0.2305 0.1898; 0.6732 0.1985 0.4347; 0.8376 0.4148 0.4866; 0.6665 0.9980 0.7345; 0.8343 0.2339 0.6950; 0.6770 0.1756 0.9468; 0.8431 0.3862 0.9198; 0.6598 0.4880 0.2221; 0.8157 0.7730 0.2028; 0.6471 0.6540 0.4657; 0.8544 0.9394 0.4354; 0.6804 0.5055 0.7090; 0.8381 0.7602 0.7322; 0.6519 0.6860 0.9350; 0.8503 0.9363 0.9473"}}, "run_times": ["one phase's search with PET-MAD, and its r²SCAN+rVV10 relaxations in our DFT code, 6 runs (96 atoms): 144 to 309 s each on 8 vCPUs (AMD EPYC, AMD EPYC 9755).", "one route's r²SCAN+rVV10 relaxations and elastic bands in our DFT code, with starts and steps from PET-MAD (96 atoms): 998 s on 8 vCPUs (AMD EPYC 9755).", "r²SCAN+rVV10 single points in our DFT code, with a search for lower electronic states and Bader charges (96 atoms): 989 s on 8 vCPUs (AMD EPYC 9755).", "the phases, bands and saddle relaxed again in r²SCAN, in our DFT code, with steps from PET-MAD (96 atoms): 874 s on 8 vCPUs (AMD EPYC 9755).", "r²SCAN single points in our DFT code, with a search for lower electronic states (96 atoms): 617 s on 8 vCPUs (AMD EPYC 9755).", "the phases, bands and saddle relaxed again in PBEsol, in our DFT code, with steps from PET-MAD (96 atoms): 520 s on 8 vCPUs (AMD EPYC 9755).", "PBEsol single points in our DFT code, with a search for lower electronic states (96 atoms): 204 s on 8 vCPUs (AMD EPYC 9755).", "the phases, bands and saddle relaxed again in LDA, in our DFT code, with steps from PET-MAD (96 atoms): 400 s on 8 vCPUs (AMD EPYC 9755).", "LDA single points in our DFT code, with a search for lower electronic states (96 atoms): 353 s on 8 vCPUs (AMD EPYC 9755).", "HSE06 single points in our DFT code, with a search for lower electronic states (96 atoms): 112 s on one H100."]}